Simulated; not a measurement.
{"formula": "BaMn2F6", "space_group": "P-31m", "property": "orbital make-up of the electronic states", "method": {"name": "r²SCAN+U (U = 1.7 eV on Mn), with Löwdin's projections of the states", "program": "our DFT code", "known_error": "In our tests on eleven compounds of Cr to Ni, VASP's U, which acts on other orbitals than our DFT code's, gave the d states 1 to 9 points more of the valence edge, in one made the lowest empty state another band's, and moved the d states' centre up by up to 0.4 eV and the anion's p down by up to 0.6 in the five where those were compared, while another choice of orbitals often changes a share by 10 to 60% of itself."}, "notes": ["Our DFT code projects the states on free atoms' orbitals, made orthogonal by Löwdin's method, and our own script averages over energy, so counts and shares are approximate.", "A shell's centre is the mean energy of the middle 80% of its filled states, over all its element's atoms, and its marks are the means around their 10% and 90% points. Its count includes its share of the bonds, so a formally empty shell has one too.", "What a shell has below the lowest energy that is counted, as in the 2s bands of N, O and F, is left out, so its count can be short.", "Energies are from the valence-band top, and states are counted down to −12 eV, or −17 for Ba 5p. A shell may have gaps between its marks, so its centre is a mean and needn't be a level. Weight in a distant band can pull a mark far out, and the centre too.", "The U lowers the filled states of the shell that it acts on and raises the empty ones, so these figures depend on its size.", "The shares of the highest filled and the lowest empty state are means over any states that are degenerate with them. Those within 0.3 eV can differ, since a flatter band nearby can outweigh that state.", "The empty d shell of Ba is projected on for the shares, and not for the counts.", "The d shell of Ba is wide enough to take in part of the neighbours' states, so its weight in the filled states can be too high.", "These states are calculated without spin–orbit coupling, which would split Ba 5p.", "The remaining notes are on the crystal's structure and ground state.", "In our tests on five chlorides and bromides, the gap in r²SCAN with a U was up to 1.5 eV too narrow. We have tested no fluoride, whose gap may be several eV too narrow.", "r²SCAN+U can choose the wrong magnetic order, or give one to a crystal that really has none."], "caution": "Some of these results are doubtful; see the notes after them.", "values": {"filled_shells": {"Ba 5p": {"electrons_per_atom": 6.0, "centre_eV": -11.43, "lower_mark_eV": -11.5, "upper_mark_eV": -10.3}, "Mn 3d": {"electrons_per_atom": 5.1, "centre_eV": -1.89, "lower_mark_eV": -5.2, "upper_mark_eV": -0.3}, "F 2p": {"electrons_per_atom": 5.8, "centre_eV": -4.4, "lower_mark_eV": -5.5, "upper_mark_eV": -3.1}}, "shares_within_0.3_eV_of_the_valence_band_top_percent": {"Mn 3d": 68, "F 2p": 30, "Ba 5d": 1, "the rest": 1}, "shares_within_0.3_eV_of_the_conduction_band_bottom_percent": {"F 2p": 3, "the rest": 97}, "shares_of_the_highest_filled_state_percent": {"Mn 3d": 66, "F 2p": 33, "the rest": 1}, "shares_of_the_lowest_empty_state_percent": {"F 2p": 2, "the rest": 98}, "other_spins_edge_below_the_valence_band_top_eV": 3.44, "other_spins_edge_above_the_conduction_band_bottom_eV": 0.63, "top_and_bottom_have_opposite_spins": false}, "structure": {"cell": {"a": 5.602, "c": 5.535}, "sites": [["Ba", "1a", 0, 0, 0], ["Mn", "2d", "1/3", "2/3", 0.5], ["F", "6k", 0.3701, 0, 0.2901]], "relaxed_in": "r²SCAN+U (U = 1.7 eV on Mn)", "starting_structure": "a calculated one from the Alexandria database"}, "ground_state": {"method": "r²SCAN+U", "program": "our DFT code", "energy_above_hull_meV_per_atom": 26, "magnetic_order": "ferromagnetic", "kind_of_order_is_decided_in_this_method": false}, "notes_on_the_results": {"notes": ["The highest energy at which Ba 5p holds most of the states is −11.37 eV, and the next band begins 5.35 eV above that.", "The rest of the states lies in shells that aren't named, such as most elements' outer s, or in no orbital, as between the atoms. At the conduction-band bottom it is so large that the named shells are a poor description. Most metals' empty p shells aren't projected on, so their neighbours' counts and shares take in part of that weight.", "The remaining notes are on the crystal's structure and ground state.", "The magnetic order is undecided, since the lowest states are too close to rank with confidence.", "The gap depends on the order: in r²SCAN+U and on the same k-points, another state, with opposed spins and no net moment, has a gap that is 0.25 eV wider."]}, "run_times": {"this_property": ["Our DFT code, r²SCAN+U single point with density of states, 2 runs (9 atoms, 5×5×5 k-mesh, 1,440-point k-mesh for the density of states, spin-polarised): 15 to 19 s each on 16 vCPUs (AMD EPYC).", "Of these, the runs added for the analysis of the shells (methods run: r²SCAN+U) used 4.0 vCPU-minutes.", "Of these, the runs added for the analysis of the band edges (methods run: r²SCAN+U) used 5.1 vCPU-minutes.", "A calculation may also rest on runs that weren't added for it."]}}